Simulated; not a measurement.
{"formula": "NbN2F5", "space_group": "Imm2", "property": "spin–orbit splittings at the band edges", "method": {"name": "r²SCAN with spin–orbit coupling", "program": "dft", "known_error": "In our tests on 11 semiconductors with no atom heavier than tellurium, r²SCAN's split-off energies were typically 5% under the measured ones (in Carrier and Wei, arXiv:cond-mat/0403409), while its gaps are usually too narrow, and its spin splittings have had only one test against measurement (Sakano et al., arXiv:1205.3005)."}, "notes": ["The bands, and so the gap, were made self-consistent with spin–orbit coupling, with no atom moved.", "The remaining notes are on the crystal's structure and ground state.", "The gap of a halide in r²SCAN+rVV10 is typically 25 to 35% too narrow, by our tests."], "structure": {"cell": {"a": 7.185, "b": 8.498, "c": 4.198}, "sites": [["Nb", "2a", 0, 0, 0], ["N", "4c", 0.4239, 0, 0.4026], ["F", "2a", 0, 0, 0.4517], ["F", "8e", 0.1786, 0.152, 0.912]], "relaxed_in": "r²SCAN+rVV10", "starting_structure": "a calculated one from the Alexandria database"}, "values": {"r²SCAN_gap_without_the_coupling_eV": 5.77, "r²SCAN_gap_with_the_coupling_eV": 5.73, "valence_top_at": "Γ", "conduction_bottom_at": "Γ", "valence_spin_splitting_meV": 0, "valence_spin_splitting_coefficient_α_eV_Å": "under 0.05", "conduction_spin_splitting_meV": 0, "conduction_spin_splitting_coefficient_α_eV_Å": "under 0.05"}, "ground_state": {"method": "r²SCAN+rVV10", "program": "dft", "energy_above_hull_meV_per_atom": 61, "magnetic_order": "none"}, "notes_on_the_results": {"notes": ["Without the coupling, neither edge is a threefold level that lies clear of the other bands, so no split-off energy is given.", "Spins at the valence edge: the band's two branches lie within 1 meV of each other. Near Γ they have no splitting that is linear in k, or one with a coefficient under 0.05 eV Å.", "Spins at the conduction edge: the band's two branches lie within 1 meV of each other. Near Γ they have no splitting that is linear in k, or one with a coefficient under 0.05 eV Å. The fit gives about 0.008, which is too small to be resolved here."]}, "run_times": {"this_property": ["r²SCAN single point, 2 runs (8 atoms): 5 s (80 k-points) and 11 s (360 k-points) on 4 vCPUs (AMD EPYC).", "r²SCAN single point with band energies, 2 runs (8 atoms, 80 k-points): 6 s (bands at 21 k-points) and 10 s (bands at 101 k-points) on 4 vCPUs (AMD EPYC).", "r²SCAN+SOC single point with band energies (8 atoms, 80 k-points, with a search for the band edges over many further k-points): 11 s on 16 vCPUs (AMD EPYC).", "Together these used 5.1 vCPU-minutes."]}}